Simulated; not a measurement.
{"material": "amorphous Sn₇Te₆₂S₃₁", "family": "selector and phase-change alloys", "design": {"base": "Te", "second": "Sn", "second_percent": 7, "third": "S", "third_percent": 31, "fourth": null, "fourth_percent": 0}, "nominal_atomic_percent": {"S": 31.0, "Sn": 7.0, "Te": 62.0}, "method": "One cell of this glass, which learned potentials quenched from the melt and DFT then relaxed. One cell's values scatter about the glass's. The melts were cooled under a load, which was chosen to bring six trial glasses near their measured densities. So fast a quench leaves more disorder than a real glass has, and the composition may really crystallise or unmix. VASP then calculated the cells in r²SCAN+rVV10 at one k-point, without spin. A cell counts as relaxed if no force is over 0.15 eV/Å. A learned potential proposes how the ions follow a strain or a field, and directions in which it slides are pinned. That can leave one cell's modulus a fifth too high. The moduli are Voigt's averages, an upper bound. Neighbours are counted within 0.4 Å of the sum of their covalent radii but not across four-membered rings, and their means are over the atoms. The mean bond length averages each kind of bond's median. The formation energy is from the elements' crystals and molecules, whose runs had their own cutoff and k-meshes, with no correction. The electrons' responses are plain r²SCAN's. The spectrum is of independent electrons on a finer mesh, with the empty bands raised by HSE06's shift. Tauc's line is fitted where α is 100,000 to 400,000 per cm. The index is at 1550 nm, from that spectrum alone. The index leaves out the defects' absorption, below the Tauc gap or under 0.25 eV in r²SCAN. A nearly gapless cell's index can be a fifth from the others'.", "check_against_measurements": {"summary": "Against measurements on chalcogenide films and glasses, this method's mean error, and its root-mean-square error in a change, were: density 3% low and 4% (32 cases, and 1 with no value); Young's modulus 14% low and 20% (32 cases); index 7% high and 11% (18 cases); dielectric constant κ 4% high and 24% (8 cases, and 2 with no value); Tauc gap 22% low and 29% (27 cases). Over amorphous materials of all sorts, they were 1% high and 2% for 50 bond lengths, and 1% high and 13% for 53 coordination numbers. Between like materials the Tauc gap did no better than predicting no change. There were too few cases to judge dielectric constant κ. No formation energy or thermal conductivity was compared.", "properties": {"density": {"bar": "met", "least_change_taken_as_resolved": "10%"}, "Young's modulus": {"bar": "missed, with an error in a change of 20%, against a bar of 13% and 44% for predicting no change", "least_change_taken_as_resolved": "22%"}, "refractive index": {"bar": "missed, with an error in a change of 11%, against a bar of 3.5% and 22% for predicting no change", "least_change_taken_as_resolved": "13%"}, "mean bond length": {"bar": "missed, with an error in a change of 2.7% among films, against a bar of 2% and 22% for predicting no change", "least_change_taken_as_resolved": "4%"}, "mean coordination number": {"bar": "missed, with an error in a change of 13% (15% among films), against a bar of 10% and 69% for predicting no change", "least_change_taken_as_resolved": "17%"}}, "failed": {"Tauc gap, between like materials": "an error in a change of 29%, against a bar of 9% and 24% for predicting no change"}}, "atoms_in_the_cell": {"S": 31, "Sn": 7, "Te": 62}, "density_g_per_cm3": 4.906, "youngs_modulus_gpa": 18.738, "mean_coordination": 2.36, "mean_bond_length_angstrom": 2.646, "formation_energy_ev_per_atom": 0.05, "refractive_index": 4.264, "tauc_gap_ev": 0.762, "bulk_modulus_gpa": 14.5, "shear_modulus_gpa": 7.293, "hse06_gap_between_levels_at_gamma_ev": 0.458, "failures": ["It gave no response to a field. Its gap in r²SCAN is under 0.25 eV, which is too narrow for a finite field."], "structure_from_the_learned_potential": {"cubic_cell_side_angstrom": 14.711, "positions_angstrom": {"S": [[3.239, 0.098, 1.162], [5.193, 10.385, 3.301], [3.212, 4.393, 12.434], [3.55, 6.281, 13.13], [3.274, 8.148, 6.137], [0.566, 1.603, 8.155], [4.977, 8.767, 11.433], [1.472, 2.747, 0.859], [4.162, 2.919, 8.919], [13.339, 1.445, 11.398], [14.227, 0.136, 2.816], [5.551, 5.791, 7.399], [3.542, 13.58, 2.728], [13.146, 12.028, 4.594], [12.843, 3.652, 14.295], [1.669, 10.515, 3.915], [10.493, 10.563, 10.731], [0.834, 12.205, 0.93], [13.804, 8.721, 2.12], [5.335, 6.936, 12.233], [8.407, 2.677, 12.568], [6.468, 9.604, 7.011], [10.253, 9.683, 3.484], [2.695, 1.003, 5.385], [9.764, 10.111, 14.363], [1.227, 14.423, 12.945], [2.135, 4.676, 6.013], [3.829, 12.425, 6.321], [7.886, 7.612, 1.449], [7.913, 9.45, 5.578], [12.143, 11.697, 1.189]], "Sn": [[4.517, 10.213, 5.619], [14.281, 11.023, 2.628], [10.908, 12.046, 3.402], [0.725, 0.325, 0.63], [2.586, 2.597, 7.175], [3.0, 11.255, 2.028], [11.458, 9.242, 1.406]], "Te": [[9.644, 13.56, 13.893], [9.019, 0.72, 5.771], [14.046, 6.871, 4.962], [1.522, 12.124, 7.146], [2.201, 3.637, 3.757], [11.355, 2.29, 6.577], [12.59, 8.026, 8.766], [4.478, 7.143, 2.521], [3.189, 13.046, 13.468], [12.475, 14.247, 7.64], [8.188, 9.809, 10.867], [9.005, 6.743, 8.626], [13.423, 11.707, 8.601], [6.214, 3.376, 11.931], [8.899, 6.728, 12.109], [3.908, 8.55, 9.16], [0.884, 8.271, 9.382], [7.604, 12.795, 9.233], [12.595, 9.981, 6.533], [6.873, 0.714, 9.068], [9.346, 3.561, 2.562], [10.314, 6.54, 6.151], [12.013, 7.356, 12.288], [11.637, 6.569, 0.3], [0.491, 3.983, 13.739], [4.719, 2.921, 14.235], [7.88, 7.095, 4.878], [8.204, 3.742, 5.229], [10.151, 2.52, 9.09], [9.344, 4.594, 13.933], [10.599, 12.99, 11.116], [4.893, 12.071, 9.869], [9.314, 14.168, 2.208], [1.856, 12.607, 9.855], [13.201, 13.152, 12.215], [7.439, 4.474, 8.333], [7.13, 12.397, 2.736], [14.15, 10.134, 12.81], [6.405, 5.751, 0.92], [5.709, 1.286, 3.388], [11.24, 5.585, 3.28], [2.219, 10.447, 12.568], [4.179, 0.027, 9.635], [3.896, 5.571, 9.128], [0.174, 7.399, 12.444], [9.991, 12.811, 6.285], [2.004, 6.028, 2.31], [11.326, 4.774, 10.264], [3.232, 9.087, 0.206], [13.572, 4.069, 3.669], [13.226, 5.695, 7.352], [7.047, 1.753, 1.057], [0.194, 0.376, 6.103], [5.466, 3.722, 4.585], [12.261, 1.543, 2.713], [12.714, 1.257, 13.871], [13.865, 3.702, 10.82], [7.218, 12.967, 5.501], [0.972, 8.962, 6.521], [7.009, 13.725, 13.252], [7.884, 8.771, 13.92], [5.876, 11.482, 14.378]]}}, "structure_relaxed_by_dft": {"cubic_cell_side_angstrom": 14.881, "positions_angstrom": {"S": [[3.16, 0.257, 1.389], [5.08, 10.753, 2.8], [3.75, 4.186, 12.58], [3.932, 6.14, 13.065], [3.145, 8.248, 5.853], [0.188, 1.683, 7.833], [4.84, 8.657, 11.295], [1.749, 2.951, 0.534], [3.608, 2.776, 9.046], [13.635, 1.75, 11.354], [14.376, 0.33, 2.543], [5.346, 5.534, 7.559], [3.141, 13.784, 2.87], [13.507, 12.303, 4.602], [13.365, 4.015, 14.243], [1.773, 10.465, 3.483], [10.942, 10.62, 11.34], [0.647, 12.524, 0.771], [13.949, 9.006, 2.122], [5.561, 6.891, 11.944], [8.92, 2.759, 13.0], [6.22, 9.8, 6.017], [10.498, 9.828, 3.878], [2.558, 0.867, 5.417], [9.796, 10.194, 14.872], [1.342, 14.591, 13.017], [2.146, 4.691, 5.81], [3.692, 12.39, 6.407], [8.039, 7.492, 1.662], [7.105, 8.934, 4.408], [12.121, 11.857, 1.337]], "Sn": [[3.888, 10.421, 4.953], [14.364, 11.358, 2.514], [11.193, 12.17, 3.719], [0.771, 0.627, 0.398], [2.353, 2.635, 7.05], [2.894, 11.638, 1.586], [11.515, 9.39, 1.694]], "Te": [[10.074, 13.811, 13.795], [8.575, 0.075, 5.772], [13.772, 7.398, 5.015], [1.355, 12.374, 7.284], [2.057, 3.679, 3.508], [11.294, 2.295, 6.902], [12.445, 7.881, 8.985], [4.428, 7.193, 2.431], [3.737, 13.299, 13.973], [12.383, 14.559, 7.697], [8.651, 9.851, 11.211], [8.356, 6.937, 9.236], [13.627, 11.97, 9.036], [6.711, 3.415, 12.328], [9.583, 6.785, 12.708], [3.654, 8.394, 9.127], [0.741, 8.068, 9.661], [8.055, 12.554, 9.594], [12.763, 10.086, 7.186], [7.746, 0.336, 8.596], [9.131, 3.407, 2.863], [9.653, 7.289, 6.838], [12.455, 7.713, 12.846], [11.765, 6.617, 1.019], [0.798, 4.177, 13.562], [5.026, 2.995, 14.547], [7.631, 6.634, 5.082], [8.232, 3.512, 5.63], [10.165, 2.627, 9.397], [9.822, 4.594, 14.466], [11.048, 13.073, 11.311], [5.408, 11.947, 10.197], [9.572, 14.223, 2.777], [1.905, 13.641, 9.74], [13.919, 13.596, 12.434], [7.238, 4.417, 8.642], [7.161, 12.41, 2.856], [14.4, 10.454, 12.859], [6.415, 5.759, 0.918], [5.846, 0.923, 3.834], [11.238, 5.708, 3.687], [2.412, 11.027, 12.613], [4.502, 14.453, 9.372], [3.51, 5.383, 9.112], [0.506, 7.81, 12.518], [10.285, 12.791, 6.636], [1.942, 6.134, 2.214], [11.489, 4.938, 10.349], [3.255, 9.387, 14.692], [13.637, 4.22, 3.693], [13.344, 5.822, 7.202], [7.296, 1.584, 1.557], [0.151, 0.174, 5.988], [5.493, 3.404, 4.931], [12.483, 1.784, 2.641], [13.0, 1.634, 13.811], [14.088, 3.952, 10.598], [7.252, 12.327, 5.777], [0.878, 8.978, 6.461], [7.463, 14.446, 13.358], [8.047, 8.659, 14.412], [6.35, 12.155, 14.481]]}}, "run_times": ["melt and quench on a learned NEP in LAMMPS, and an anneal on PET-MAD-S 1.6, 6 runs (100 atoms): 1,068 to 1,328 s each on 4 vCPUs (AMD EPYC).", "r²SCAN+rVV10 relaxation in VASP, 6 runs (100 atoms): 1,024 to 2,217 s each on 16 vCPUs (AMD EPYC, Intel Xeon).", "a step, with no result, 4 runs: 135 to 4,062 s each on 16 vCPUs (AMD EPYC, Intel Xeon).", "r²SCAN+rVV10 elastic constants in VASP, 6 runs (100 atoms): 1,662 to 2,381 s each on 16 vCPUs (AMD EPYC, Intel Xeon).", "HSE06 levels in VASP, 4 runs (100 atoms): 150 to 346 s each on 16 vCPUs (AMD EPYC).", "r²SCAN optical spectrum in VASP, 4 runs (100 atoms): 559 to 859 s each on 16 vCPUs (AMD EPYC, Intel Xeon)."]}